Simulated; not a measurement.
{"formula": "Ba6Bi2NF", "space_group": "Fm-3m", "property": "orbital make-up of the electronic states", "method": {"name": "r²SCAN+rVV10, with Löwdin's projections of the states", "program": "our DFT code", "known_error": "In our tests on 61 crystals, our DFT code and VASP agreed within 0.05 eV on a centre and 1 point on a share nine times in ten, but another choice of orbitals often changes a share by 10 to 60% of itself, and typically moves a centre by 0.1 eV, or by 0.3 for an early metal's d and 0.7 for a metal's p."}, "notes": ["Our DFT code projects the states on free atoms' orbitals, made orthogonal by Löwdin's method, and our own script averages over energy, so counts and shares are approximate.", "A shell's centre is the mean energy of the middle 80% of its filled states, over all its element's atoms, and its marks are the means around their 10% and 90% points. Its count includes its share of the bonds, so a formally empty shell has one too.", "What a shell has below the lowest energy that is counted, as in the 2s bands of N, O and F, is left out, so its count can be short.", "Energies are from the Fermi level, and states are counted down to −12 eV, or −17 for Ba 5p and Bi 6s. A shell may have gaps between its marks, so its centre is a mean and needn't be a level. Weight in a distant band can pull a mark far out, and the centre too.", "Densities of states are of both spins, and are converged to about 5%, except beside narrow peaks and in dips. Those at the Fermi level are averaged over about 0.1 eV, so beside a steep edge they take in its tail.", "The rest of the states lies in shells that aren't named, such as most elements' outer s, or in no orbital, as between the atoms. Most metals' empty p shells aren't projected on, so their neighbours' counts and shares take in part of that weight.", "The empty d shell of Ba is projected on for the shares, and not for the counts.", "The d shell of Ba is wide enough to take in part of the neighbours' states, so its weight at the Fermi level can be too high.", "These states are calculated without spin–orbit coupling, which would split Ba 5p and Bi 6p."], "values": {"filled_shells": {"Ba 5p": {"electrons_per_atom": 6.0, "centre_eV": -14.78, "lower_mark_eV": -15.4, "upper_mark_eV": -14.1}, "Bi 6s": {"electrons_per_atom": 1.8, "centre_eV": -10.98, "lower_mark_eV": -11.1, "upper_mark_eV": -10.9}, "Bi 6p": {"electrons_per_atom": 4.7, "centre_eV": -2.56, "lower_mark_eV": -3.2, "upper_mark_eV": -2.1}, "N 2p": {"electrons_per_atom": 4.7, "centre_eV": -2.69, "lower_mark_eV": -2.9, "upper_mark_eV": -2.6}, "F 2p": {"electrons_per_atom": 5.6, "centre_eV": -7.95, "lower_mark_eV": -8.0, "upper_mark_eV": -7.9}}, "states_at_the_fermi_level_per_eV_per_atom": 0.58, "mean_states_per_eV_per_atom_in_ranges_from_the_fermi_level": {"−1.5 to 0 eV": 0.13, "−0.3 to 0 eV": 0.46, "0 to 0.3 eV": 0.69, "0 to 1.5 eV": 1.08}, "shares_at_the_fermi_level_percent": {"Ba 5d": 91, "Bi 6p": 3, "Bi 6s": 1, "the rest": 5}, "states_at_the_fermi_level_per_eV_per_atom_of_its_element": {"Ba 5d": 0.87, "Bi 6s": 0.015, "Bi 6p": 0.087, "N 2p": 0.012, "F 2p": 0.013}}, "structure": {"cell": {"a": 10.932}, "sites": [["Ba", "24e", 0.2433, 0, 0], ["Bi", "8c", 0.25, 0.25, 0.25], ["N", "4a", 0, 0, 0], ["F", "4b", 0.5, 0.5, 0.5]], "relaxed_in": "r²SCAN+rVV10", "starting_structure": "a calculated one from the Alexandria database"}, "ground_state": {"method": "r²SCAN+rVV10", "program": "our DFT code", "energy_above_hull_meV_per_atom": 56, "magnetic_order": "none"}, "notes_on_the_results": {"notes": ["Within 1.5 eV of the Fermi level the density of states, per eV and atom and averaged over about 0.1 eV, is highest (1.46) at +1.45 eV. Unaveraged, it is under 0.002, as in a gap or a very light band, from about −1.58 to −0.83 eV."]}, "run_times": {"this_property": ["Our DFT code, r²SCAN+rVV10 single point with density of states, 2 runs (10 atoms, 6×6×6 k-mesh, 11×11×11 k-mesh for the density of states): 16 to 17 s each on 16 vCPUs (AMD EPYC).", "Of these, the runs added for the analysis of the shells (methods run: r²SCAN+rVV10) used 4.5 vCPU-minutes.", "Of these, the runs added for the analysis of the Fermi level (methods run: r²SCAN+rVV10) used 4.3 vCPU-minutes.", "A calculation may also rest on runs that weren't added for it."]}}